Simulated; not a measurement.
{"formula": "K2PdP2S6", "space_group": "Pnma", "property": "refractive index and optical absorption", "method": {"name": "r²SCAN+rVV10 by independent particles, moved to HSE06's gap, without excitons, local fields, phonons or spin–orbit coupling", "program": "dft", "known_error": "In our tests on 54 crystals with direct gaps over 1.2 eV, it missed the refractive index measured below the gap by 3% on average, while Abbe numbers were about a quarter too high, and absorption near the edge was often only half the measured."}, "notes": ["The onsets share the error of HSE06's gap. In our tests on nine compounds of Pd, Pt or Ir without moments, none an oxide, fluoride or chloride, HSE06 missed the measured gap by 0.3 eV on average, either way.", "The remaining notes are on the crystal's structure and ground state.", "The gap in r²SCAN+rVV10 is typically 20 to 30% too narrow, by our tests."], "structure": {"cell": {"a": 15.421, "b": 7.02, "c": 10.082}, "sites": [["K", "4c", 0.1212, 0.25, 0.4358], ["K", "4c", 0.1811, 0.25, 0.9185], ["Pd", "4a", 0, 0, 0], ["P", "4c", 0.3285, 0.25, 0.6546], ["P", "4c", 0.4435, 0.25, 0.7853], ["S", "4c", 0.4005, 0.25, 0.4739], ["S", "4c", 0.4093, 0.25, 0.9736], ["S", "8d", 0.009, 0.0076, 0.7673], ["S", "8d", 0.2371, 0.5088, 0.1726]], "relaxed_in": "r²SCAN+rVV10", "starting_structure": "a calculated one from the Materials Project"}, "values": {"refractive_index_at_long_wavelengths": 2.26, "electronic_permittivity": 5.11, "refractive_index_at_589_nm": 2.43, "refractive_index_at_589_nm_by_polarisation": {"along a": 2.26, "along b": 2.46, "along c": 2.55}, "birefringence_at_long_wavelengths": 0.206, "birefringence_at_589_nm": 0.292, "abbe_number": null, "onset_of_direct_absorption_at_1_per_μm_eV": 2.7, "onset_above_band_gap_eV": 0.46, "onset_of_direct_absorption_at_10_per_μm_eV": 3.07, "direct_absorption_at_589_nm_per_μm": 0, "efficiency_of_an_ideal_solar_cell_0.5_μm_thick_by_direct_absorption_percent": 7.7}, "ground_state": {"method": "r²SCAN+rVV10", "program": "dft", "energy_above_hull_meV_per_atom": 0, "magnetic_order": "none"}, "notes_on_the_results": {"notes": ["Every transition is moved up by 0.84 eV, which makes the least direct gap 2.24 eV, as in HSE06. That is also its band gap.", "The transition across r²SCAN+rVV10's least direct gap, at Γ, is forbidden or nearly so: its Kane energy 2|p|²/m is under 0.01 eV. The first transition at that point whose mean Kane energy is 1 eV or more lies 1.59 eV higher.", "Direct absorption that is under 1 per μm, but can still matter in a thick piece, begins at the least direct gap of 2.24 eV.", "Some polarisation reaches 1 per μm at 2.64 eV, and at 2.79 eV all of them do, a spread of 0.15 eV. By axis, it is first reached at 2.64 eV along a, 2.75 eV along b and 2.79 eV along c.", "Up to 9 eV, the mean ε₂, smoothed by 0.1 eV, has a peak of 6.3 at 3.5 eV.", "The mean index rises by 0.1881 from 656 to 486 nm, for an Abbe number of 7.6, which doesn't count, since the crystal absorbs at or near those wavelengths.", "Sunlight (AM1.5G) offers 9.9 mA/cm² above the band gap of 2.24 eV, of which a film 500 nm thick on a mirror, with no reflection at its front, absorbs 4.4. With only the radiative loss of a perfect absorber with that gap, a film's efficiency would be 7.7%."]}, "run_times": {"this_property": ["HSE06 single point with band energies (44 atoms, 6 k-points, bands at 7 k-points): 43 s on 32 vCPUs (AMD EPYC).", "r²SCAN+rVV10 single point with independent-particle optics (44 atoms, 16 k-points, 382 bands, k·p interpolation between the k-points): 1.8 min on 16 vCPUs (AMD EPYC).", "r²SCAN+rVV10 single point with independent-particle optics (44 atoms, 16 k-points, 1 k-point for the optics, 85 empty bands): 43 s on 16 vCPUs (AMD EPYC).", "Together these used 63 vCPU-minutes."]}}